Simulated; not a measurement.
{"formula": "AgMgGaSe3", "space_group": "Cm", "property": "point defect", "of": {"defect": "Mg vacancy"}, "method": {"name": "r²SCAN+rVV10 supercell at one k-point, searched from several starting structures in PBEsol, corrected for its size, and set against HSE06's band edges", "program": "VASP 6.6.1, with our DFT code for the band edges and the permittivity, and pydefect 0.10.1 for the correction", "known_error": "This sort of defect wasn't checked systematically, but donors' levels deeper than 0.1 eV were 0.4 eV from measured ones on average, and anion vacancies' 0.6 eV, and localised holes were up to 0.8 eV too deep; formation energies were 0.5 eV off for Schottky and Frenkel pairs, nearly all in halides, and a like calculation of neutral oxygen vacancies was 0.8 eV off."}, "notes": ["Charges from +2 to −2 were calculated, in a supercell of 48 atoms whose images lie 10.1 Å apart. There, at one mean-value k-point, away from Γ, VASP relaxed 26 defect structures with PBEsol, and then, with r²SCAN+rVV10, the best at each charge that the defect held. A relaxation stops, often at its first step in the second functional, once it is predicted to gain under 4 meV more in the first or 8 meV in the second, and that gain is counted. One that runs out of steps may have up to 50 meV left. The size correction (after Kumagai and Oba) uses a static permittivity of 8.3 to 9.9 by axis.", "The remaining notes are on the crystal's structure and ground state.", "r²SCAN+rVV10 puts Cu's and Ag's filled d levels too high, so such a compound's gap is typically 0.6 to 1.1 eV too narrow, and can close."], "caution": "Some of these results are doubtful; see the notes after them.", "structure": {"cell": {"a": 13.7, "b": 4.051, "c": 6.013, "beta": 115.65}, "sites": [["Ag", "2a", 0, 0, 0], ["Mg", "2a", 0.3271, 0, 0.3167], ["Ga", "2a", 0.6588, 0, 0.6695], ["Se", "2a", 0.1665, 0, 0.4377], ["Se", "2a", 0.4977, 0, 0.7179], ["Se", "2a", 0.8182, 0, 0.0538]], "relaxed_in": "r²SCAN+rVV10", "starting_structure": "a calculated one, made by putting other elements into a structure from the Materials Project or the Crystallography Open Database and relaxing it with the learned potential PET-OMat"}, "values": {"host_band_gap_eV": 1.3, "stable_charges": [0, -1, -2], "further_charges_may_be_stable": true, "transition_levels": [{"charges": "0/-1", "above_valence_band_eV": null, "below_conduction_band_eV": null}, {"charges": "-1/-2", "above_valence_band_eV": 0.63, "below_conduction_band_eV": 0.66, "kind": "hole localised at the defect"}], "formation_energy_with_fermi_level_at_valence_band_top_eV": {"0": null, "-1": 1.37, "-2": 2.0}, "formation_energy_with_fermi_level_in_mid_gap_eV": 0.71, "growth_for_these_energies": {"favours_the_defect": "most", "chemical_potentials_from_elements_at_0_K_eV": {"Mg": -2.88}, "in_equilibrium_with": ["the phases into which the crystal would decompose, in its place", "solid MgSe from the Materials Project", "solid MgSe₂ from the Materials Project"]}, "opposite_growth": {"chemical_potentials_from_elements_at_0_K_eV": {"Mg": -2.35}, "in_equilibrium_with": ["the phases into which the crystal would decompose, in its place", "elemental Ag", "solid AgGaSe₂ from the Materials Project", "solid MgGa₂Se₄ (structure by analogy)"], "adds_to_formation_energy_eV": 0.53}, "unpaired_electrons": {"-1": 1, "-2": 0}}, "ground_state": {"method": "r²SCAN+rVV10", "program": "our DFT code", "energy_above_hull_meV_per_atom": 37, "magnetic_order": "none"}, "notes_on_the_results": {"notes": ["Aligned by the mean electrostatic potential, HSE06's valence-band top lies 0.36 eV below r²SCAN+rVV10's, and its conduction-band bottom 0.22 eV above r²SCAN+rVV10's, whose gap is 0.71 eV with the supercell's settings. Unless it is said below, a deep level stays put while those edges move, so its depth changes by that edge's shift.", "The level (0/−1) isn't given: a further hole may well be held like the one before it, but this method can't show how deeply. At the level (−1/−2) the hole is localised on and around one Se (one with 2 Ag and 1 Ga neighbours). Its energy is taken from the orbital that it empties, in the distorted cell with that orbital filled, since r²SCAN would spread it out, and moves with the valence-band top from r²SCAN to HSE06. In our tests holes that spread this far over their neighbours came out 0.2 to 0.3 eV too deep in a cell of the usual size. It isn't known whether the defect can turn positive.", "At a charge of −2, its 4 nearest Se (at first 2.53 to 2.60 Å away) move about 0.25 Å inwards. At a charge of −1 the defect has the localised hole. 26% of its orbital is on one Se, with 29% in all on two Ag and 20% in all on two more Se nearby. The first Se's bond to Ga, of 2.31 Å, lengthens by 0.06 Å, and its 2 bonds to Ag, of 2.59 Å, shorten by 0.03 Å.", "These energies put the crystal 37 meV per atom above its competing phases of other formulas, so it is taken as level with them, which narrows the chemical potentials' range or fixes them.", "The following capture's numbers are only for information, and aren't settled, since the carrier is loosely trapped, and in GaN such a one's emission came out 0.8 eV too low. At a charge of −1 the defect can capture an electron from the conduction-band bottom, which frees 0.66 eV. The atoms then move, by 2.7 amu^½ Å in mass-weighted distance, and give 0.16 eV to phonons, so the emission peaks at 0.50 eV. Of that relaxation, 0.07 eV is the correction for the cell's size, mostly for the ions' polarisation beyond it. The motion and its forces are only those within the cell. By the forces that set off that motion, the phonons' mean energy is 26 meV, and so the Huang–Rhys factor is 6.2. That makes the band 0.15 eV wide at half its height in the cold, and 0.22 eV at 300 K. The two states' parabolas cross 0.39 eV up, which is the classical barrier to capture without light. Any error in HSE06's gap passes into these energies.", "At a charge of +1 and 0 at least one starting structure didn't settle, or rearranged the whole cell, and is left out. At a charge of 0 or above, the vacancy's holes can bond the anions around it in many ways. So further starting structures brought those anions together, or moved one towards the empty site. The most promising new structures, if any, were also relaxed in r²SCAN+rVV10, and count where it finds them clearly lower. A still lower one isn't ruled out.", "These further numbers aren't settled. By r²SCAN+rVV10's own states, at +2, 0, −1 and −2, without the trapped one, (0/−1) lies 0.58 eV inside the valence band. A carrier in a wide orbital is counted from its band edge there, and moves with it from r²SCAN to HSE06. The energy of so spread a hole depends on the cell. At its one k-point, the perfect crystal's highest filled level lies 0.37 eV below the valence-band top.", "These numbers aren't settled, and are only for information. With the Fermi level at the valence-band top, the formation energy came out at 1.22 eV or less at a charge of 0. A bound isn't a run's energy, but that of the next charge with a weakly bound carrier added.", "With the Fermi level at the valence-band top, the formation energy is 2.46 eV at a charge of +2. By these runs that charge is never stable, and in a larger cell the defect may not keep it.", "With the Fermi level less than 0.29 eV below the conduction-band bottom its energy is below zero, so it would form until it had pushed the Fermi level back."]}, "run_times": {"this_property": ["Our DFT code, r²SCAN single point, 2 runs (6 atoms): 11 s (64 k-points) and 38 s (243 k-points) on 4 vCPUs (Intel Xeon).", "Our DFT code, r²SCAN single point with band energies, 3 runs (6 atoms): from 9 s (135 k-points, bands at 4 k-points) to 66 s (144 k-points, bands at 283 k-points) on 4 vCPUs, summing to 85 s.", "Our DFT code, HSE06 single point with band energies (6 atoms, 135 k-points, bands at 2 k-points): 62 s on 16 vCPUs (AMD EPYC).", "Our DFT code, r²SCAN DFPT Γ-point phonons, permittivity and Born charges with their ground state (6 atoms, 144 k-points, further k-points of its own for the field's response): 1.7 min on 4 vCPUs (AMD EPYC 9R45).", "pydefect, finite-size charge corrections, 26 runs: 2 to 3 s each on 4 vCPUs (AMD EPYC), summing to 61 s.", "Its runs, timed or not, include those on the perfect crystal, and any on an element, but not those behind its hull of competing phases."]}}